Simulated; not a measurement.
{"material": "amorphous Ti₀.₆Sc₀.₄O₁.₃₁N₀.₃₃ on Si", "family": "amorphous insulators on silicon, germanium and other cubic channels", "design": {"channel": "Si", "host": "Ti", "guest": "Sc", "share": 0.4, "nitrogen": 0.2}, "what": "one cell of amorphous Ti₀.₆Sc₀.₄O₁.₃₁N₀.₃₃", "formula": "Sc16Ti24N12O54", "method": "Quenched from the melt with the learned potential PET-MAD, which also gave the vibrations, and relaxed with its cell in r²SCAN (our DFT code). The gap with vibrations is from one snapshot, so its difference from the gap at rest is noisy. A gap is at Γ. It passes over one filled level for every 20 anions, and up to as many empty ones that are spread over fewer than ten atoms. The optical permittivity is from r²SCAN in VASP.", "check_against_measurements": {"summary": "This method failed its check, against internal photoemission from one group on 12 channels and photoemission from seven groups on silicon. Between channels, a change in the insulator's conduction edge over the channel's valence edge was 0.68 eV off (root mean square), where 0.5 was allowed and predicting no change gives 0.70. A change of insulator was 0.69 eV off for electrons, against 0.64, and 0.87 for holes, against 0.92. Without silica, both were about twice as far off as predicting no change. Against internal photoemission, the conduction edges of insulators other than silica lay 0.5 eV too low on silicon, on average, and 0.5 eV too high on germanium. Barriers for holes were 0.7 eV too high on average, and Al₂O₃'s and HfO₂'s on silicon 0.9 to 2.3 eV too high. Nine of the alloy channels weren't compared, SiGe among them. The channel's gap, which the barrier for electrons subtracts, is unchecked, as are the density, the permittivity and the bonds.", "properties": {}}, "caveats": ["By our own rule, a cell is partly crystallised if its cations' strongest Bragg peak is over half a perfect crystal's. Glassy ones have 0.15 to 0.4 of it, and some lie between.", "The hybrid's gaps of these glasses can miss those of real films by about 2 eV either way. Silica's is 9.9 eV against a measured 8.9 (Afanas'ev and Stesmans, 2000)."], "quench_ps": 15.0, "partly_crystallised": false, "density_g_cm3": 3.776, "optical_permittivity_zz": 5.42, "gap_ev": {"r2scan": 2.943, "hse06": 3.925, "dielectric_dependent_pbe0": 4.119, "dielectric_dependent_pbe0_with_vibrations": 4.012}, "cations": {"Sc": {"anions_around": 6.25, "median_bond_angstrom": 2.154}, "Ti": {"anions_around": 5.417, "median_bond_angstrom": 1.945}}, "largest_force_left_ev_angstrom": 0.046, "structure_from_learned_potential": {"lattice_angstrom": [[10.826, 0.0, 0.0], [0.0, 10.826, 0.0], [0.0, 0.0, 10.826]], "sites_fractional": [["O", 0.4567, 0.6694, 0.5451], ["O", 0.6749, 0.7021, 0.6546], ["O", 0.366, 0.5329, 0.8129], ["O", 0.6628, 0.7477, 0.428], ["N", 0.7999, 0.4446, 0.0358], ["O", 0.4052, 0.2974, 0.5484], ["Ti", 0.8244, 0.9204, 0.0088], ["Ti", 0.0623, 0.6223, 0.6681], ["Ti", 0.7085, 0.3725, 0.6791], ["O", 0.0717, 0.0141, 0.1679], ["Ti", 0.5251, 0.1592, 0.9861], ["O", 0.9101, 0.6394, 0.9353], ["N", 0.735, 0.8548, 0.8777], ["Ti", 0.1936, 0.8694, 0.4727], ["Ti", 0.9511, 0.4502, 0.923], ["O", 0.9034, 0.7512, 0.4032], ["Sc", 0.5916, 0.3568, 0.2938], ["Ti", 0.3997, 0.0145, 0.2699], ["O", 0.1273, 0.1355, 0.9732], ["O", 0.7537, 0.252, 0.184], ["Sc", 0.9337, 0.078, 0.5861], ["Sc", 0.4916, 0.8408, 0.473], ["Ti", 0.8967, 0.3909, 0.463], ["O", 0.6752, 0.9521, 0.0986], ["N", 0.8905, 0.2718, 0.5851], ["N", 0.555, 0.4632, 0.6609], ["Sc", 0.3655, 0.5438, 0.4097], ["O", 0.1857, 0.5388, 0.3287], ["O", 0.0223, 0.4695, 0.7492], ["N", 0.989, 0.3287, 0.0821], ["Sc", 0.675, 0.9947, 0.7379], ["O", 0.3148, 0.9549, 0.1272], ["O", 0.7951, 0.9345, 0.5783], ["O", 0.387, 0.7148, 0.0258], ["Ti", 0.8048, 0.252, 0.0103], ["O", 0.5368, 0.0205, 0.8827], ["Sc", 0.7771, 0.6756, 0.8117], ["N", 0.3826, 0.2461, 0.967], ["O", 0.0055, 0.9362, 0.9226], ["Sc", 0.2768, 0.7836, 0.1965], ["N", 0.652, 0.2712, 0.9312], ["O", 0.6086, 0.7176, 0.1341], ["O", 0.769, 0.4286, 0.3381], ["Ti", 0.9871, 0.6874, 0.0763], ["Ti", 0.9745, 0.1076, 0.8534], ["Sc", 0.6744, 0.092, 0.2579], ["Sc", 0.1302, 0.4468, 0.171], ["O", 0.3803, 0.1175, 0.7036], ["O", 0.9974, 0.5252, 0.5037], ["O", 0.6307, 0.2022, 0.6609], ["Ti", 0.3819, 0.9513, 0.7371], ["O", 0.3989, 0.6564, 0.2643], ["Ti", 0.645, 0.4511, 0.9618], ["Ti", 0.357, 0.4158, 0.6764], ["O", 0.9207, 0.2797, 0.867], ["O", 0.9735, 0.5698, 0.2118], ["O", 0.5333, 0.9765, 0.6005], ["O", 0.2647, 0.9693, 0.8695], ["N", 0.8826, 0.8089, 0.1356], ["O", 0.2947, 0.888, 0.6084], ["O", 0.1322, 0.2939, 0.5176], ["O", 0.6045, 0.1963, 0.4054], ["Ti", 0.3732, 0.3375, 0.1182], ["Sc", 0.2474, 0.6157, 0.9301], ["O", 0.2741, 0.5046, 0.5726], ["O", 0.4684, 0.8151, 0.8002], ["O", 0.8435, 0.0672, 0.7571], ["O", 0.9137, 0.7104, 0.6702], ["Ti", 0.0652, 0.3057, 0.6652], ["O", 0.8637, 0.0925, 0.0159], ["Sc", 0.9748, 0.9132, 0.2944], ["Ti", 0.0535, 0.6354, 0.3823], ["O", 0.3015, 0.4882, 0.0853], ["Ti", 0.6147, 0.5734, 0.53], ["O", 0.1337, 0.7121, 0.522], ["O", 0.7708, 0.4694, 0.8047], ["O", 0.6059, 0.6206, 0.9041], ["O", 0.1165, 0.7826, 0.2993], ["Ti", 0.5089, 0.1619, 0.5523], ["O", 0.1438, 0.7721, 0.0478], ["N", 0.542, 0.4397, 0.1093], ["Sc", 0.2697, 0.268, 0.3975], ["O", 0.0917, 0.5285, 0.9992], ["Ti", 0.0809, 0.1867, 0.1319], ["O", 0.5541, 0.5109, 0.3898], ["O", 0.0591, 0.9778, 0.4622], ["O", 0.8065, 0.982, 0.3159], ["O", 0.3613, 0.1119, 0.4017], ["O", 0.7634, 0.482, 0.5562], ["Ti", 0.1542, 0.9512, 0.0027], ["Sc", 0.7113, 0.82, 0.2532], ["Ti", 0.8668, 0.4052, 0.2027], ["Sc", 0.2591, 0.1715, 0.8342], ["O", 0.2271, 0.3324, 0.7528], ["Sc", 0.5642, 0.8335, 0.9701], ["N", 0.2165, 0.2662, 0.1951], ["O", 0.3968, 0.3722, 0.3067], ["O", 0.5533, 0.9446, 0.3118], ["O", 0.5053, 0.1541, 0.1653], ["O", 0.1571, 0.6833, 0.7818], ["Ti", 0.804, 0.7761, 0.5415], ["Sc", 0.4966, 0.6428, 0.748], ["O", 0.9835, 0.3401, 0.318], ["Ti", 0.4806, 0.609, 0.1257], ["N", 0.0745, 0.1351, 0.7173], ["N", 0.33, 0.876, 0.3629]]}, "structure_after_r2scan": {"lattice_angstrom": [[10.901, -0.095, 0.162], [-0.095, 10.927, 0.097], [0.162, 0.097, 10.709]], "sites_fractional": [["O", 0.4586, 0.666, 0.5482], ["O", 0.673, 0.7023, 0.6605], ["O", 0.3544, 0.538, 0.8006], ["O", 0.6634, 0.747, 0.4315], ["N", 0.8058, 0.4429, 0.039], ["O", 0.4054, 0.2895, 0.5476], ["Ti", 0.8242, 0.9193, 0.0073], ["Ti", 0.0567, 0.6308, 0.669], ["Ti", 0.7063, 0.3783, 0.6809], ["O", 0.074, 0.0149, 0.1673], ["Ti", 0.5258, 0.1603, 0.9867], ["O", 0.9106, 0.6374, 0.9327], ["N", 0.7313, 0.8519, 0.8791], ["Ti", 0.1952, 0.875, 0.472], ["Ti", 0.9548, 0.4498, 0.9217], ["O", 0.9037, 0.7533, 0.4059], ["Sc", 0.5857, 0.3538, 0.298], ["Ti", 0.3947, 0.9998, 0.2671], ["O", 0.1306, 0.1343, 0.9691], ["O", 0.7539, 0.2488, 0.1888], ["Sc", 0.9358, 0.0824, 0.5866], ["Sc", 0.4884, 0.8406, 0.4797], ["Ti", 0.8951, 0.4021, 0.469], ["O", 0.6766, 0.9541, 0.0988], ["N", 0.8905, 0.2784, 0.5861], ["N", 0.5537, 0.463, 0.6645], ["Sc", 0.37, 0.5472, 0.3976], ["O", 0.1922, 0.5727, 0.3076], ["O", 0.0252, 0.4726, 0.7484], ["N", 0.9851, 0.3195, 0.0891], ["Sc", 0.6798, 0.9868, 0.7398], ["O", 0.3128, 0.9408, 0.1275], ["O", 0.7974, 0.9352, 0.5816], ["O", 0.3866, 0.7144, 0.0147], ["Ti", 0.8151, 0.247, 0.0141], ["O", 0.5383, 0.0232, 0.885], ["Sc", 0.7727, 0.6724, 0.8186], ["N", 0.3872, 0.2494, 0.9642], ["O", 0.0068, 0.9361, 0.924], ["Sc", 0.2749, 0.7634, 0.2005], ["N", 0.6619, 0.2665, 0.9365], ["O", 0.6117, 0.7242, 0.1232], ["O", 0.7636, 0.4137, 0.3463], ["Ti", 0.98, 0.6888, 0.0752], ["Ti", 0.9784, 0.1055, 0.8539], ["Sc", 0.6699, 0.0878, 0.2601], ["Sc", 0.1254, 0.4507, 0.1755], ["O", 0.3844, 0.1149, 0.7042], ["O", 0.0034, 0.534, 0.5053], ["O", 0.6339, 0.2097, 0.6636], ["Ti", 0.3832, 0.9486, 0.7384], ["O", 0.4157, 0.6532, 0.2499], ["Ti", 0.6526, 0.4401, 0.9665], ["Ti", 0.3582, 0.4172, 0.6685], ["O", 0.9304, 0.2799, 0.8664], ["O", 0.9697, 0.5777, 0.2139], ["O", 0.5383, 0.9797, 0.6025], ["O", 0.2655, 0.9682, 0.8714], ["N", 0.8792, 0.8103, 0.1352], ["O", 0.3038, 0.8886, 0.6045], ["O", 0.1287, 0.2922, 0.5141], ["O", 0.593, 0.1902, 0.4044], ["Ti", 0.37, 0.3451, 0.1136], ["Sc", 0.2427, 0.6185, 0.9257], ["O", 0.2772, 0.4944, 0.5558], ["O", 0.4759, 0.8187, 0.7971], ["O", 0.8451, 0.0664, 0.762], ["O", 0.908, 0.712, 0.6738], ["Ti", 0.0677, 0.3083, 0.666], ["O", 0.8671, 0.0901, 0.0199], ["Sc", 0.9716, 0.9179, 0.3008], ["Ti", 0.0507, 0.6471, 0.3792], ["O", 0.3008, 0.4894, 0.0774], ["Ti", 0.6132, 0.5769, 0.5283], ["O", 0.1322, 0.7206, 0.5244], ["O", 0.7705, 0.4696, 0.8068], ["O", 0.5988, 0.6052, 0.9105], ["O", 0.1144, 0.7977, 0.3031], ["Ti", 0.5145, 0.161, 0.5646], ["O", 0.1414, 0.768, 0.0491], ["N", 0.5417, 0.4368, 0.1123], ["Sc", 0.2731, 0.2617, 0.4015], ["O", 0.0893, 0.5247, 0.9994], ["Ti", 0.0875, 0.1861, 0.1281], ["O", 0.5555, 0.5075, 0.3924], ["O", 0.057, 0.9818, 0.4644], ["O", 0.8022, 0.9806, 0.3152], ["O", 0.3325, 0.0952, 0.3876], ["O", 0.7639, 0.4925, 0.5579], ["Ti", 0.1528, 0.9457, 0.0082], ["Sc", 0.7061, 0.8205, 0.2519], ["Ti", 0.8625, 0.3981, 0.2081], ["Sc", 0.2647, 0.1725, 0.8342], ["O", 0.2285, 0.3295, 0.749], ["Sc", 0.559, 0.8467, 0.9746], ["N", 0.2128, 0.2738, 0.1959], ["O", 0.3933, 0.374, 0.3055], ["O", 0.5511, 0.9387, 0.3149], ["O", 0.5048, 0.1398, 0.1626], ["O", 0.1507, 0.6903, 0.7825], ["Ti", 0.8012, 0.7775, 0.5461], ["Sc", 0.4973, 0.6428, 0.7532], ["O", 0.9888, 0.3672, 0.3208], ["Ti", 0.49, 0.61, 0.1035], ["N", 0.0754, 0.1361, 0.7136], ["N", 0.3331, 0.856, 0.363]]}, "run_times": ["r²SCAN and HSE06 on the channel's crystal in our DFT code (8 atoms): 26 s on 16 vCPUs (Intel Xeon).", "melt, quench and vibrations of the glass with PET-MAD, 6 runs (106 atoms): 2,267 to 3,290 s each on 4 vCPUs (AMD EPYC).", "r²SCAN relaxation of the glass in our DFT code, 6 runs (106 atoms): 126 to 557 s each on 16 vCPUs (AMD EPYC, Intel Xeon).", "levels of the glass in our DFT code, once with HSE06 and twice with dielectric-dependent PBE0, 6 runs (106 atoms): 236 to 696 s each on 16 vCPUs (AMD EPYC, Intel Xeon).", "melt and quench of the insulator on the channel with PET-MAD, 10 runs (221 atoms): 490 to 2,471 s each on 16 vCPUs (AMD EPYC, Intel Xeon).", "r²SCAN relaxation of the stack in our DFT code, 10 runs (221 atoms): 109 to 397 s each on 16 vCPUs (AMD EPYC, Intel Xeon)."]}